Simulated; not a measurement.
{"formula": "Bi2Te3", "space_group": "R-3m", "property": "point defect", "of": {"defect": "I on Te's site", "site": ["Te", "6c", 0, 0, 0.2141]}, "method": {"name": "HSE06 supercell at one k-point, with the atoms relaxed from where r²SCAN+rVV10 left them after a search in PBEsol, and corrected for its size, with r²SCAN+rVV10's changes of energy in a larger supercell of 95 atoms", "program": "VASP 6.6.1, with our DFT code for the band gap and the permittivities, and pydefect 0.10.1 for the correction", "known_error": "Twenty donors' levels were 0.13 eV from measured ones on average, but the eight deeper than 0.1 eV were 0.3 off and the worst 1.2; those tests had no larger supercell and no relaxation in the hybrid."}, "notes": ["A DX centre isn't ruled out, since the search has missed that deep state of charge −1 in other such donors. Only the nearest neighbours are listed, so longer bonds may be left out. An element's sites are numbered in the order in which the structure lists them.", "A shallow level's depth isn't the hybrid's own, since the model takes its mass and permittivity from the study in r²SCAN.", "The remaining notes are on the crystal's structure and ground state.", "The ground state's two gaps alone don't show whether spin–orbit coupling has inverted the bands.", "Without spin–orbit coupling, the gap in r²SCAN+rVV10 of a compound of Pb, Bi or Po can be far wider than the real one, as it is in PbTe and Bi₂Te₃.", "With spin–orbit coupling a gap in r²SCAN+rVV10 is usually too narrow, unless the bands are inverted, so it needn't be nearer the real one than the gap without."], "caution": "Some of these results are doubtful; see the notes after them.", "values": {"host_band_gap_eV": 0.87, "stable_charges": [1, 0], "further_charges_may_be_stable": true, "transition_levels": [{"charges": "+1/0", "above_valence_band_eV": 0.87, "below_conduction_band_eV": 0.0, "kind": "shallow donor"}]}, "structure": {"cell": {"a": 4.393, "c": 31.468}, "sites": [["Bi", "6c", 0, 0, 0.3982], ["Te", "3a", 0, 0, 0], ["Te", "6c", 0, 0, 0.2141]], "relaxed_in": "r²SCAN+rVV10", "starting_structure": "a measured one from the Crystallography Open Database"}, "ground_state": {"method": "r²SCAN+rVV10", "program": "our DFT code", "energy_above_hull_meV_per_atom": 0, "magnetic_order": "none"}, "notes_on_the_results": {"notes": ["Charges from +1 to −1 were calculated, in a supercell of 50 atoms whose images lie 11.6 Å apart. There, at one mean-value k-point, away from Γ, VASP relaxed 18 defect structures with PBEsol, and then, with r²SCAN+rVV10, the best at each charge that the defect held. A relaxation stops, often at its first step in the second functional, once it is predicted to gain under 4 meV more in the first or 8 meV in the second, and that gain is counted. One that runs out of steps may have up to 50 meV left. The size correction (after Kumagai and Oba) uses a static permittivity of 23 to 101 by axis. Each of two sites of Te had its own search through the charges. The numbers here are for the site Te2, on which the defect costs least in r²SCAN+rVV10, to within 0.05 eV, at a charge of +1.", "VASP then relaxed the perfect cell and two of the defect's structures in HSE06, on the same lattice but without dispersion forces. The perfect cell's atoms moved by up to 0.04 Å, which gained 0.05 eV, and the defect's structures were given the same moves beforehand. The valence-band top is the perfect cell's highest level, moved by r²SCAN's step from its k-point to the true top. The gap of 0.87 eV is HSE06's by our DFT code on r²SCAN's structure, plus the 0.01 eV by which relaxing widened it at the cell's k-point. These values leave out spin–orbit coupling, which narrows the ground state's gap by 0.63 eV.", "With r²SCAN+rVV10, VASP also relaxed the states that are stable or nearly so in a larger supercell, of 95 atoms whose images lie 15.2 Å apart, and corrected them likewise. That changed their energies by −0.01 eV at +1. HSE06 wasn't run in that cell, and its energies at those charges are given the same changes.", "As the Fermi level rises through the gap, the defect's charge goes from +1 to 0. (+1/0) is shallow: no deeper state of its electron was found, and a hydrogen-like model with a calculated band mass of 0.18 free-electron masses binds it by under 0.01 eV. No negative state was found to be stable in the gap.", "Counting from the valence-band top, the study from r²SCAN+rVV10's energies, in HSE06's gap of 0.86 eV on r²SCAN's structure, has (+1/0) shallow, under 0.01 eV from the conduction-band bottom by a hydrogen-like model.", "At a charge of +1, it has 3 Bi at 3.26 Å and 1 Te at 3.95 Å, where Te had 3 Bi at 3.05 Å and 1 Te at 3.98 Å.", "In HSE06 some of the charge is in a band at a charge of 0, so that state is left out.", "The defect's own relaxation in HSE06 gained 0.01 eV at +1.", "The levels on the other site are only for information, and are from r²SCAN+rVV10's energies in the first supercell, counted from HSE06's valence-band top. On Te1 it costs as much in mid-gap, and has (+1/0) shallow, under 0.01 eV from the conduction-band bottom by a hydrogen-like model.", "These further numbers aren't settled. A state at a charge of 0 isn't counted, since some of the charge is in a band. If it is counted, then by HSE06's own states, at +1 and 0, (+1/0) lies 0.16 eV inside the conduction band. The energy of so spread an electron depends on the cell. At its one k-point, the perfect crystal's lowest empty level lies 0.23 eV above the conduction-band bottom, and the electron gains up to 0.07 eV by exchange with itself.", "The remaining notes are on the crystal's structure and ground state.", "Learned potentials relaxed some other structures of this formula and put them higher, and DFT didn't calculate them, so one may still be lower."]}, "run_times": {"this_property": ["Our DFT code, r²SCAN single point, 2 runs (5 atoms): 4 s (64 k-points) and 5 s (338 k-points) on 4 vCPUs (AMD EPYC).", "Our DFT code, r²SCAN single point with band energies, 3 runs (5 atoms): from 5 s (144 k-points, bands at 23 k-points) to 10 s (144 k-points, bands at 94 k-points) on 4 vCPUs (AMD EPYC), summing to 21 s.", "Our DFT code, HSE06 single point with band energies (5 atoms, 100 k-points, bands at 6 k-points): 66 s on 16 vCPUs (AMD EPYC).", "Our DFT code, r²SCAN DFPT Γ-point phonons, permittivity and Born charges with their ground state (5 atoms, 338 k-points, 3,136-point k-mesh for the density and further k-points of its own for the field's response): 84 s on 16 vCPUs (AMD EPYC).", "pydefect, finite-size charge corrections, 18 runs: 2 to 3 s each on 4 vCPUs, summing to 42 s.", "Its runs, timed or not, include those on the perfect crystal, and the semilocal search for the defect's structures."]}}